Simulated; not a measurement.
{"material": "amorphous SiO₂/largely crystalline HfO₂ with an oxide layer of 50% In and 50% Nb", "family": "dipole layers between amorphous silica and largely crystalline hafnia", "design": {"dopant": "Nb", "codopant": "In", "share": 50}, "added_cations_1e14_per_cm2": {"In": 3.63, "Nb": 3.63}, "method": "Learned potentials made this structure. NEP89 quenched the two films, and PET-MAD relaxed them, and then, with every mass set to 25 u, melted the middle of the stack at 5000 K, held it at 3200 K for 4.5 ps, cooled it to 1400 K in 9 ps and then to 100 K, and relaxed it. r²SCAN at 500 eV (PAW, Γ point, dipole correction) then relaxed it for up to 12 steps, towards 0.12 eV/Å. Atoms tagged 0 stayed where the potentials put them, and those tagged 2 moved as one body. The undoped stacks' and crystalline oxides' values were calculated beforehand in the DFT code, with the same PAW files. A threshold shift is the vacuum step of a blank, which is the same stack with a layer of HfO₂, less this stack's.", "check_against_measurements": "This method missed its check: for six elements, differences between mean shifts were 0.32 V off, where 0.25 was allowed and predicting no change gives 0.44. That supports a large change's direction, and not its size. The other quantities are unchecked. No measured shift was compared for In. No measured shift was compared for Nb.", "limits": "There is no silicon channel, gate metal or fixed charge, and the layer was put at the interface by hand. The potentials have no explicit long-range electrostatics. PET-MAD's energies favour large dipoles more than r²SCAN's do, so it probably exaggerates differences between layers. The slab's free faces can set its gap. The melt's height is fixed by an assumed volume for each oxide, which the added thickness mostly repeats.", "note": "This is one small glass. Its step scatters from glass to glass by 0.6 to 1.2 V, depending on the layer, so only the mean of many is a prediction. A state's shares are as the DFT code divides it among the atoms, and another division would give other shares.", "zero_of_the_shifts": "The blank only adds HfO₂ to HfO₂, which should shift nothing, yet its vacuum step lies 0.26 ± 0.05 V from that of the stack with no layer, for an unknown cause. So the zero of these shifts is unsure by about that much, and those from the blank were mostly more negative than the measured ones. This layer's mean shift is negative from the blank and positive from the stack with no layer, so the calculation doesn't show which way it moves a threshold.", "threshold_shift_of_all_cells_V": {"mean": -0.036, "standard_error": 0.068, "cells": 126, "mean_from_the_stack_with_no_layer": 0.229}, "r2SCAN": {"vacuum_step_hafnia_less_silica_eV": -2.012, "slab_gap_eV": 3.118, "highest_filled_state_shares": {"O": 0.96, "Si": 0.04, "Hf": 0.0, "In": 0.0, "Nb": 0.0}, "lowest_empty_state_shares": {"O": 0.42, "Si": 0.02, "Hf": 0.02, "In": 0.24, "Nb": 0.31}, "threshold_shift_V": 0.009, "largest_force_left_eV_per_angstrom": 0.068, "dopants": {"In": {"effective_coordination_number": 4.86, "oxygen_bond_angstrom": 2.131, "share_of_its_oxygens_on_Si": 0.28, "share_of_its_oxygens_on_Hf": 0.56}, "Nb": {"effective_coordination_number": 4.52, "oxygen_bond_angstrom": 1.904, "share_of_its_oxygens_on_Si": 0.41, "share_of_its_oxygens_on_Hf": 0.24}}, "Si_O_Si_bridges": 42, "oxygens_on_one_Si": 12, "O_O_bonds": 0}, "structure_from_the_learned_potentials": {"cell_angstrom": [10.5, 10.5, 30.0], "elements": "O O Si O Si Si Si O O O O Si O O O O O O O Si O Si O Si O Si Si O O Si O Si O O O O O Si O O Si O Si Si O O Si O O O O Si Si O O O Si O Si O O O O O O O O Si O Si Si O Hf O O Hf O Hf O O Hf O Hf O O O O O Hf Hf O O Hf O O O O Hf O O Hf O O O O O O O Hf Hf O O O O Hf O Hf O Hf Hf O O Hf Hf Hf O O Hf O O Hf O Hf O O O O Hf O Hf O O O O In O O O O O Nb In O O O O O O In In O O Nb Nb Nb O O O", "tags": "011100011011011010010101011011011011110001000101111110110001100010011101221111111222212112211211212112111122122121222221122211212222211122112121111111111111111111111111", "positions_angstrom": [[1.367, 3.552, 9.198], [9.858, 5.832, 11.001], [8.386, 6.336, 10.533], [4.291, 4.847, 11.199], [2.68, 0.043, 7.403], [1.785, 3.06, 7.701], [7.221, 2.867, 6.086], [6.801, 9.276, 11.593], [8.632, 7.949, 10.446], [1.906, 1.447, 7.634], [6.441, 1.372, 13.476], [5.189, 9.121, 11.919], [5.672, 4.278, 8.79], [2.24, 8.37, 14.527], [5.238, 8.183, 13.244], [3.459, 10.0, 8.749], [1.096, 1.309, 13.902], [0.466, 3.497, 6.776], [2.461, 7.602, 8.728], [10.472, 0.158, 13.614], [6.526, 1.433, 5.685], [0.682, 8.026, 14.483], [8.234, 2.994, 7.439], [7.999, 9.434, 10.52], [9.153, 5.465, 6.709], [2.961, 4.813, 12.169], [7.797, 1.79, 14.203], [6.089, 9.77, 6.919], [9.124, 0.097, 10.683], [5.221, 1.625, 12.444], [8.081, 5.749, 9.027], [0.257, 10.414, 10.643], [1.2, 1.252, 10.464], [5.876, 3.805, 6.299], [10.399, 9.427, 14.655], [1.916, 5.978, 11.717], [7.209, 5.933, 11.533], [2.045, 2.661, 10.393], [10.291, 7.312, 8.022], [7.688, 7.738, 7.497], [4.943, 3.433, 7.61], [6.647, 6.964, 18.892], [8.811, 6.591, 7.829], [9.366, 3.856, 6.556], [3.839, 0.305, 6.255], [4.097, 8.46, 10.876], [5.399, 0.698, 6.651], [3.635, 2.631, 9.942], [0.165, 7.264, 13.149], [3.321, 5.079, 13.722], [3.566, 0.139, 15.207], [0.389, 5.955, 12.219], [9.331, 4.309, 14.073], [5.242, 8.067, 8.709], [0.087, 4.626, 13.138], [2.093, 3.45, 11.804], [3.756, 8.474, 9.28], [8.5, 3.417, 5.167], [6.584, 8.789, 8.086], [5.766, 2.655, 11.276], [9.792, 4.167, 15.624], [1.533, 9.385, 7.106], [3.312, 3.668, 7.399], [7.314, 9.8, 9.135], [10.364, 1.403, 18.822], [0.505, 9.265, 9.499], [5.182, 1.82, 7.842], [6.995, 1.305, 17.218], [8.296, 3.205, 13.588], [4.918, 3.646, 10.268], [1.046, 8.33, 8.285], [0.463, 9.999, 12.207], [8.483, 9.619, 23.299], [4.985, 0.555, 24.826], [1.484, 6.842, 21.015], [1.44, 10.498, 19.37], [1.384, 9.373, 21.126], [4.974, 5.385, 19.405], [8.49, 9.378, 21.119], [4.963, 9.357, 21.139], [10.274, 2.68, 20.699], [10.23, 5.487, 23.017], [1.479, 4.368, 23.303], [3.233, 0.231, 23.014], [3.231, 5.479, 23.008], [0.209, 7.096, 15.772], [10.233, 0.236, 23.006], [7.567, 1.916, 18.639], [1.498, 5.356, 19.434], [6.733, 6.955, 24.399], [1.481, 0.553, 24.827], [4.718, 4.8, 17.347], [4.775, 0.016, 19.156], [1.478, 2.996, 24.777], [3.168, 9.34, 19.374], [8.446, 5.488, 17.448], [4.978, 2.997, 24.781], [8.511, 5.428, 19.488], [3.231, 2.953, 22.821], [3.099, 1.336, 18.931], [6.825, 2.823, 20.651], [8.48, 5.807, 24.833], [10.19, 9.358, 19.172], [1.426, 4.074, 21.094], [5.039, 6.804, 20.908], [8.455, 5.728, 14.182], [10.232, 8.21, 22.82], [6.732, 8.208, 22.816], [6.686, 8.096, 20.727], [10.233, 6.957, 24.405], [4.982, 5.806, 24.822], [3.4, 3.958, 19.42], [10.233, 2.96, 22.819], [8.545, 1.543, 20.884], [3.233, 6.952, 24.396], [3.232, 8.205, 22.812], [10.234, 1.704, 24.401], [6.734, 0.236, 23.009], [6.733, 1.702, 24.404], [3.318, 2.558, 20.785], [5.151, 1.554, 20.499], [8.483, 0.554, 24.827], [1.482, 9.619, 23.298], [3.232, 1.702, 24.405], [10.245, 7.954, 20.703], [5.052, 4.04, 21.198], [8.482, 8.249, 24.772], [3.237, 7.874, 20.746], [4.981, 8.247, 24.77], [8.484, 2.995, 24.775], [4.982, 4.364, 23.302], [6.733, 5.483, 23.011], [8.482, 4.371, 23.304], [10.061, 3.982, 19.138], [8.536, 4.098, 21.164], [8.411, 6.873, 20.887], [1.484, 8.247, 24.771], [4.984, 9.618, 23.298], [1.731, 1.938, 16.406], [8.604, 0.158, 19.38], [1.484, 5.806, 24.828], [1.488, 1.503, 20.853], [6.727, 2.957, 22.824], [10.307, 6.526, 19.18], [0.157, 3.074, 17.25], [1.907, 9.46, 17.228], [4.796, 9.152, 17.283], [3.195, 6.502, 19.166], [8.987, 0.78, 13.794], [5.395, 1.259, 17.502], [3.195, 8.898, 16.159], [6.739, 8.496, 17.397], [6.748, 4.336, 19.335], [7.49, 1.98, 15.806], [4.71, 0.165, 11.973], [3.574, 6.942, 16.139], [7.774, 7.691, 15.838], [7.825, 10.366, 17.256], [6.556, 6.637, 13.273], [3.376, 2.973, 17.546], [5.825, 5.6, 14.863], [3.729, 3.265, 15.531], [4.179, 5.285, 15.536], [2.766, 1.705, 14.731], [8.997, 6.326, 15.97], [3.918, 2.178, 13.236], [6.698, 9.643, 19.318], [1.687, 4.43, 17.607]]}, "structure_after_r2SCAN": {"cell_angstrom": [10.5, 10.5, 30.0], "elements": "O O Si O Si Si Si O O O O Si O O O O O O O Si O Si O Si O Si Si O O Si O Si O O O O O Si O O Si O Si Si O O Si O O O O Si Si O O O Si O Si O O O O O O O O Si O Si Si O Hf O O Hf O Hf O O Hf O Hf O O O O O Hf Hf O O Hf O O O O Hf O O Hf O O O O O O O Hf Hf O O O O Hf O Hf O Hf Hf O O Hf Hf Hf O O Hf O O Hf O Hf O O O O Hf O Hf O O O O In O O O O O Nb In O O O O O O In In O O Nb Nb Nb O O O", "tags": "011100011011011010010101011011011011110001000101111110110001100010011101221111111222212112211211212112111122122121222221122211212222211122112121111111111111111111111111", "positions_angstrom": [[1.367, 3.552, 9.198], [9.807, 5.788, 11.036], [8.368, 6.362, 10.534], [4.281, 4.875, 11.143], [2.68, 0.043, 7.403], [1.785, 3.06, 7.701], [7.221, 2.867, 6.086], [6.862, 9.188, 11.6], [8.711, 7.957, 10.382], [1.906, 1.447, 7.634], [6.488, 1.41, 13.408], [5.224, 9.132, 11.892], [5.672, 4.278, 8.79], [2.35, 8.19, 14.415], [5.241, 8.309, 13.293], [3.459, 10.0, 8.749], [1.057, 1.356, 13.819], [0.466, 3.497, 6.776], [2.461, 7.602, 8.728], [10.54, 0.11, 13.548], [6.526, 1.433, 5.685], [0.774, 7.997, 14.432], [8.234, 2.994, 7.439], [8.036, 9.416, 10.502], [9.153, 5.465, 6.709], [2.955, 4.844, 12.105], [7.92, 1.676, 14.054], [6.089, 9.77, 6.919], [9.148, 0.091, 10.692], [5.295, 1.647, 12.339], [8.081, 5.749, 9.027], [0.281, 10.413, 10.626], [1.219, 1.254, 10.458], [5.876, 3.805, 6.299], [10.603, 9.445, 14.658], [1.92, 6.018, 11.643], [7.165, 6.112, 11.548], [2.066, 2.659, 10.378], [10.291, 7.312, 8.022], [7.688, 7.738, 7.497], [4.943, 3.433, 7.61], [6.77, 6.91, 18.721], [8.811, 6.591, 7.829], [9.366, 3.856, 6.556], [3.839, 0.305, 6.255], [4.108, 8.461, 10.878], [5.399, 0.698, 6.651], [3.657, 2.629, 9.937], [0.147, 7.273, 13.119], [3.291, 5.064, 13.667], [3.604, 0.105, 15.005], [0.405, 5.967, 12.182], [9.448, 4.214, 13.95], [5.242, 8.067, 8.709], [0.244, 4.632, 13.124], [2.104, 3.469, 11.771], [3.756, 8.474, 9.28], [8.5, 3.417, 5.167], [6.584, 8.789, 8.086], [5.835, 2.717, 11.219], [9.836, 4.157, 15.539], [1.533, 9.385, 7.106], [3.312, 3.668, 7.399], [7.314, 9.8, 9.135], [10.58, 1.305, 18.713], [0.505, 9.265, 9.499], [5.182, 1.82, 7.842], [7.243, 1.183, 17.058], [8.576, 3.01, 13.413], [4.927, 3.673, 10.246], [1.046, 8.33, 8.285], [0.553, 9.938, 12.161], [8.704, 9.53, 23.144], [5.206, 0.466, 24.671], [1.713, 6.776, 20.871], [1.667, 10.409, 19.199], [1.604, 9.299, 20.968], [5.184, 5.304, 19.238], [8.71, 9.3, 20.955], [5.189, 9.277, 20.988], [10.494, 2.584, 20.549], [10.452, 5.398, 22.862], [1.7, 4.279, 23.148], [3.454, 0.142, 22.859], [3.452, 5.39, 22.853], [0.243, 7.097, 15.722], [10.454, 0.147, 22.851], [7.809, 1.816, 18.466], [1.729, 5.3, 19.308], [6.954, 6.866, 24.244], [1.702, 0.464, 24.672], [4.872, 4.687, 17.206], [5.006, -0.06, 18.954], [1.699, 2.906, 24.622], [3.402, 9.274, 19.225], [8.569, 5.596, 17.34], [5.199, 2.908, 24.626], [8.719, 5.345, 19.369], [3.452, 2.864, 22.666], [3.33, 1.263, 18.743], [7.053, 2.73, 20.495], [8.701, 5.718, 24.678], [10.422, 9.252, 19.013], [1.594, 4.008, 20.945], [5.257, 6.711, 20.768], [8.512, 5.569, 14.019], [10.452, 8.121, 22.665], [6.953, 8.119, 22.661], [6.881, 8.019, 20.564], [10.454, 6.868, 24.25], [5.203, 5.716, 24.667], [3.56, 3.893, 19.288], [10.454, 2.871, 22.664], [8.755, 1.456, 20.728], [3.454, 6.863, 24.241], [3.453, 8.116, 22.657], [10.455, 1.614, 24.246], [6.955, 0.147, 22.854], [6.954, 1.612, 24.249], [3.56, 2.472, 20.63], [5.383, 1.476, 20.312], [8.704, 0.465, 24.672], [1.703, 9.53, 23.143], [3.454, 1.613, 24.25], [10.462, 7.873, 20.559], [5.257, 3.945, 21.034], [8.703, 8.16, 24.617], [3.469, 7.805, 20.594], [5.202, 8.158, 24.615], [8.705, 2.906, 24.62], [5.203, 4.275, 23.147], [6.954, 5.394, 22.856], [8.704, 4.282, 23.149], [10.205, 3.876, 18.97], [8.75, 4.014, 21.023], [8.595, 6.799, 20.732], [1.705, 8.158, 24.616], [5.204, 9.529, 23.143], [1.826, 1.892, 16.297], [8.836, 0.055, 19.221], [1.705, 5.717, 24.673], [1.734, 1.432, 20.687], [6.948, 2.868, 22.668], [10.512, 6.421, 19.085], [0.297, 3.045, 17.111], [2.133, 9.378, 17.076], [4.983, 9.09, 17.079], [3.414, 6.435, 19.028], [8.978, 0.534, 13.641], [5.652, 1.115, 17.317], [3.385, 8.84, 15.957], [6.917, 8.393, 17.179], [6.964, 4.249, 19.181], [7.731, 1.891, 15.665], [4.838, 0.2, 11.801], [3.812, 6.893, 16.003], [7.736, 7.548, 15.448], [8.074, 10.239, 17.089], [6.706, 6.862, 13.366], [3.487, 2.93, 17.398], [5.894, 5.453, 14.621], [3.84, 3.169, 15.381], [4.295, 5.207, 15.382], [2.806, 1.681, 14.572], [9.082, 6.236, 15.772], [3.946, 2.146, 13.085], [6.915, 9.552, 19.141], [1.842, 4.412, 17.447]]}, "run_times": ["melt and quench of 2 cells with the learned potential PET-MAD, 64 runs (168 atoms): 4,223 to 6,777 s each on 4 vCPUs (AMD EPYC).", "r²SCAN relaxation, 127 runs (168 atoms): 143 to 1,041 s each on 16 vCPUs (AMD EPYC, Intel Xeon).", "HSE06 single point, 4 runs (168 atoms): 606 to 761 s each on 16 vCPUs (AMD EPYC, Intel Xeon)."]}